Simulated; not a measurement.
{"formula": "Cu8Sb", "space_group": "I4/mmm", "property": "orbital make-up of the electronic states", "method": {"name": "r²SCAN, with Löwdin's projections of the states", "program": "our DFT code", "known_error": "In our tests on 61 crystals, our DFT code and VASP agreed within 0.05 eV on a centre and 1 point on a share nine times in ten, but another choice of orbitals often changes a share by 10 to 60% of itself, and typically moves a centre by 0.1 eV, or by 0.3 for an early metal's d and 0.7 for a metal's p."}, "notes": ["Our DFT code projects the states on free atoms' orbitals, made orthogonal by Löwdin's method, and our own script averages over energy, so counts and shares are approximate.", "A shell's centre is the mean energy of the middle 80% of its filled states, over all its element's atoms, and its marks are the means around their 10% and 90% points. Its count includes its share of the bonds, so a formally empty shell has one too.", "Energies are from the Fermi level, and states are counted down to −12 eV, or −17 for Sb 5s and Sb 5p. A shell may have gaps between its marks, so its centre is a mean and needn't be a level. Weight in a distant band can pull a mark far out, and the centre too.", "Densities of states are of both spins, and are converged to about 5%, except beside narrow peaks and in dips. Those at the Fermi level are averaged over about 0.1 eV, so beside a steep edge they take in its tail.", "These states are calculated without spin–orbit coupling, which would split Sb 5p."], "caution": "Some of these results are doubtful; see the notes after them.", "structure": {"cell": {"a": 7.815, "c": 3.741}, "sites": [["Cu", "8h", 0.3256, 0.3256, 0], ["Cu", "8i", 0.3417, 0, 0], ["Sb", "2a", 0, 0, 0]], "relaxed_in": "r²SCAN", "starting_structure": "a calculated one from the Alexandria database"}, "values": {"filled_shells": {"Cu 3d": {"electrons_per_atom": 9.8, "centre_eV": -3.16, "lower_mark_eV": -4.6, "upper_mark_eV": -2.0}, "Sb 5s": {"electrons_per_atom": 1.7, "centre_eV": -10.18, "lower_mark_eV": -12.4, "upper_mark_eV": -2.1}, "Sb 5p": {"electrons_per_atom": 3.9, "centre_eV": -4.77, "lower_mark_eV": -7.6, "upper_mark_eV": -0.8}}, "states_at_the_fermi_level_per_eV_per_atom": 0.31, "mean_states_per_eV_per_atom_in_ranges_from_the_fermi_level": {"−1.5 to 0 eV": 0.38, "−0.3 to 0 eV": 0.3, "0 to 0.3 eV": 0.31, "0 to 1.5 eV": 0.25}, "shares_at_the_fermi_level_percent": {"Cu 3d": 29, "Sb 5p": 18, "Sb 5s": 2, "the rest": 51}, "states_at_the_fermi_level_per_eV_per_atom_of_its_element": {"Cu 3d": 0.1, "Sb 5s": 0.066, "Sb 5p": 0.51}}, "ground_state": {"method": "r²SCAN", "program": "our DFT code", "energy_above_hull_meV_per_atom": 63, "magnetic_order": "none"}, "notes_on_the_results": {"notes": ["Within 1.5 eV of the Fermi level the density of states, per eV and atom and averaged over about 0.1 eV, is highest (0.58) at the lower end of that range. Within 1.5 eV of the Fermi level it is lowest (0.20) at the upper end of that range.", "The rest of the states lies in shells that aren't named, such as most elements' outer s, or in no orbital, as between the atoms. At the Fermi level it is so large that the named shells are a poor description. Most metals' empty p shells aren't projected on, so their neighbours' counts and shares take in part of that weight."]}, "run_times": {"this_property": ["Our DFT code, r²SCAN single point with density of states (9 atoms, 11×11×11 k-mesh, 19×19×19 k-mesh for the density of states): 74 s on 16 vCPUs (Intel Xeon)."]}}